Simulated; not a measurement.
{"formula": "Ce2Zn5Sn", "space_group": "Cmcm", "property": "Mössbauer parameters", "of": {"nucleus": "119Sn"}, "method": {"name": "r²SCAN", "program": "dft", "known_error": "In our tests its isomer shifts missed 27 measured ones by 0.12 mm/s on average, and its splittings were typically a quarter off, and too large for tin(II)."}, "notes": ["The parameters are for atoms at rest. Velocities are for the γ ray of 23.87 keV. The splitting has the sign of eQVzz, for the excited level's tabulated quadrupole moment Q of −132 mb (Stone, IAEA, INDC(NDS)-0833, 2021).", "The hyperfine field rests on the calculated magnetic order, leaves out its orbital and dipolar parts, and isn't given as a value. At Sb in Pd₂MnSb it was 15% too large (Phys. Rev. C 13, OSTI 7362589).", "The isomer shift is against CaSnO₃ or SnO₂, from the density at the nucleus by a straight line that is fitted to the measured shifts of 27 sites. How well it ranks similar crystals hasn't been tested.", "Spin–orbit coupling is left out, which can move the gradients at and beside Ce and Sn. In our tests it moved some heavy elements' by next to nothing, and Bi's in Bi₂Se₃ by over half.", "The gradients are those of the magnetic state, whose order, uneven filling of the orbitals or slight distortion can give a site a gradient or an asymmetry that the structure's symmetry forbids.", "The remaining notes are on the crystal's structure and ground state.", "r²SCAN leaves the 4f electron of trivalent Ce at the Fermi level, which can make an insulator a metal. A partly filled 4f shell has several states in r²SCAN, and a calculation can end in one that is up to 0.1 eV per atom above the lowest.", "r²SCAN can give a metal moments that are too large, or that the real one lacks, and can choose the wrong order."], "values": {"sites": {"Sn": {"isomer_shift_mm_per_s": 1.77, "quadrupole_splitting_mm_per_s": 0.69, "Vzz_1e21_V_per_m2": -8.25, "asymmetry": 0.2, "Vzz_axis": "along a", "contact_hyperfine_field_T": null}}}, "structure": {"cell": {"a": 4.488, "b": 16.499, "c": 9.027}, "sites": [["Ce", "4a", 0, 0, 0], ["Ce", "4c", 0, 0.2063, 0.25], ["Zn", "4c", 0, 0.3952, 0.25], ["Zn", "8f", 0, 0.186, 0.6093], ["Zn", "8f", 0, 0.3421, 0.5145], ["Sn", "4c", 0, 0.5565, 0.25]], "relaxed_in": "r²SCAN", "starting_structure": "a measured one from the Crystallography Open Database"}, "ground_state": {"method": "r²SCAN", "program": "dft", "energy_above_hull_meV_per_atom": 0, "magnetic_order": "ferromagnetic"}, "notes_on_the_results": {"notes": ["At Sn the calculation gives a contact hyperfine field of −7.1 T, counted as positive along the crystal's net spin moment.", "By Löwdin's projections, Sn's valence shell holds 1.45 s and 3.55 p electrons, of which the p orbital along the axis of Vzz holds 1.17 electrons, and the two across it 1.19 each on average. These counts move charge from anions to cations, so they compare only between sites with like neighbours, and to about 0.03 electron. In our tests an imbalance of under 0.2 electron followed the gradient poorly. In a few test crystals an s electron was worth about +3.6 mm/s of shift, and a p electron −0.4."]}, "run_times": {"this_property": ["r²SCAN single point with electric field gradients (16 atoms, 600 k-points, spin-polarised): 10 min on 32 vCPUs (AMD EPYC).", "r²SCAN single point with electric field gradients (16 atoms, 270 k-points, spin-polarised): 11 min on 16 vCPUs (AMD EPYC).", "r²SCAN single point (16 atoms, 288 k-points, spin-polarised): 10 min on 16 vCPUs (AMD EPYC).", "Together these used 11 vCPU-hours."]}}